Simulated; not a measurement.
{"formula": "Na3NbF7", "space_group": "Cm", "property": "refractive index and optical absorption", "method": {"name": "r²SCAN by independent particles, moved to HSE06's gap, without excitons, local fields, phonons or spin–orbit coupling", "program": "dft", "known_error": "We have no test on magnets, and in our tests on 54 other crystals with direct gaps over 1.2 eV, it missed the refractive index measured below the gap by 3% on average."}, "notes": ["The onsets share the error of HSE06's gap. In our one test on a magnet of a 4d or 5d metal HSE06's gap was about 2 eV wider than the measured one, and in 44 magnetic insulators of 3d metals it missed by 0.7 eV on average.", "Coordinates of k are in the reciprocal axes of the conventional cell.", "The remaining notes are on the crystal's structure and ground state.", "r²SCAN can choose the wrong magnetic order, or give one to a crystal that really has none."], "caution": "Some of these results are doubtful; see the notes after them.", "structure": {"cell": {"a": 7.455, "b": 7.845, "c": 6.102, "beta": 123.83}, "sites": [["Na", "2a", 0, 0, 0], ["Na", "4b", 0.0279, 0.2716, 0.5732], ["Nb", "2a", 0.4773, 0, 0.0371], ["F", "2a", 0.1526, 0, 0.7628], ["F", "2a", 0.3591, 0, 0.2778], ["F", "2a", 0.6572, 0, 0.8826], ["F", "4b", 0.1811, 0.3382, 0.3244], ["F", "4b", 0.3982, 0.2322, 0.8457]], "relaxed_in": "r²SCAN", "starting_structure": "a calculated one from the Alexandria database"}, "values": {"refractive_index_at_long_wavelengths": 1.44, "electronic_permittivity": 2.08, "refractive_index_at_589_nm": 1.46, "refractive_index_at_589_nm_by_polarisation": {"at 14° from a": 1.44, "along b": 1.46, "at 47° from c": 1.47}, "birefringence_at_long_wavelengths": 0.015, "birefringence_at_589_nm": 0.026, "abbe_number": null, "onset_of_direct_absorption_at_1_per_μm_eV": 2.3, "onset_above_band_gap_eV": 0.07, "onset_of_direct_absorption_at_10_per_μm_eV": 8.09, "direct_absorption_at_589_nm_per_μm": 0, "efficiency_of_an_ideal_solar_cell_0.5_μm_thick_by_direct_absorption_percent": 1.9}, "ground_state": {"method": "r²SCAN", "program": "dft", "energy_above_hull_meV_per_atom": 8, "magnetic_order": "ferromagnetic", "kind_of_order_is_decided_in_this_method": false}, "notes_on_the_results": {"notes": ["Every transition is moved up by 1.57 eV, which makes the least direct gap 2.28 eV, as in HSE06. The band gap in HSE06 is 2.23 eV, and without phonons nothing is absorbed between the two.", "The transition across r²SCAN's least direct gap, at a point near k = (0.65, 0, −0.19), is forbidden or nearly so: its Kane energy 2|p|²/m is under 0.01 eV. No transition at that point up to 3.0 eV higher has a mean Kane energy of 1 eV.", "Some polarisation reaches 1 per μm at 2.29 eV, but from 2.39 to 7.22 eV none does, and only at 7.72 eV do they all. The first polarisation lies perpendicular to the ab plane and the last perpendicular to the ab plane, 0° apart. In between, the strongest absorption falls back to 0.00 per μm, at 2.56 eV.", "The mean index doesn't rise from 656 nm to 486, where it is 1.45 and 1.45, so it has no Abbe number.", "Sunlight (AM1.5G) offers 10.1 mA/cm² above the band gap of 2.23 eV, of which a film 500 nm thick on a mirror, with no reflection at its front, absorbs 1.1 by direct transitions. With only the radiative loss of a perfect absorber with that gap, a film's efficiency would be 1.9%. That is as uncertain as the absorption near the edge.", "The shift exceeds the gap that it corrects, so the strength of the absorption near the edge is uncertain. Where that absorption is strong, the index is uncertain too, even at long wavelengths. In a magnet one shift for all transitions is crude, and those within an ion's own shell, which colour many such crystals, are missing.", "A weaker band lies below the main absorption, and the onset at 1 per μm may be either's.", "The remaining notes are on the crystal's structure and ground state.", "The magnetic order is undecided, since the lowest states are too close to rank with confidence.", "The gap depends on the order: in r²SCAN and on the same k-points, another state, with opposed spins and no net moment, has a gap that is 0.05 eV wider.", "Without a U, the gap in r²SCAN of a compound with moments on an open d shell can be several times too narrow."]}, "run_times": {"this_property": ["HSE06 single point with band energies (11 atoms, 48 k-points, bands at 3 k-points, spin-polarised): 44 s on 16 vCPUs (Intel Xeon).", "r²SCAN single point with independent-particle optics (11 atoms, 288 k-points, 83 bands, k·p interpolation between the k-points, spin-polarised): 22 s on 16 vCPUs (AMD EPYC).", "r²SCAN single point with independent-particle optics (11 atoms, 288 k-points, 1 k-point for the optics, 20 empty bands, spin-polarised): 54 s on 16 vCPUs (Intel Xeon).", "Together these used 32 vCPU-minutes."]}}